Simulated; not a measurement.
{"formula": "Ba4Sr2Au", "space_group": "C2/m", "property": "Bader charges", "method": {"name": "r²SCAN, with Bader's analysis of the density", "program": "our DFT code", "known_error": "In our tests on over 100 crystals, our DFT code's and VASP's mean charges of an element differed by 0.01 e in the median, and by about 0.3 e at most, in perchlorates, where our DFT code's match a calculation with all the electrons."}, "notes": ["Sites are numbered by element in the order of the structure's list, and are given only where an element's atoms differ by 0.05 e or more.", "A Bader charge is not an oxidation state: in a salt it's usually smaller, and in an alloy it also counts how the atoms share the space.", "Our own script averages the atoms' charges, and gives any maximum of the density on a bond between two like atoms of a non-metal or metalloid to those atoms.", "The values leave out spin–orbit coupling."], "caution": "Some of these results are doubtful; see the notes after them.", "structure": {"cell": {"a": 17.053, "b": 4.671, "c": 10.304, "beta": 105.18}, "sites": [["Ba", "4i", 0.1474, 0, 0.535], ["Ba", "4i", 0.4739, 0, 0.1999], ["Sr", "4i", 0.1903, 0, 0.1261], ["Au", "2a", 0, 0, 0]], "relaxed_in": "r²SCAN", "starting_structure": "a calculated one from the Alexandria database"}, "values": {"mean_charges_e": null}, "ground_state": {"method": "r²SCAN", "program": "our DFT code", "energy_above_hull_meV_per_atom": 0, "magnetic_order": "ferromagnetic", "kind_of_order_is_decided_in_this_method": false}, "notes_on_the_results": {"notes": ["A run for this analysis departs from the ground state's: a moment differs by 0.98 μB. So one of the two isn't converged, or they are in different states. For that reason its figures, which follow, don't count as the crystal's values.", "Bader charges, in e, as each element's mean: Ba +0.44, Sr +0.12 and Au −1.98.", "Where an element's atoms differ, their charges by site are: Ba1 +0.11 and Ba2 +0.76.", "The atoms' regions have mean volumes, in Å³, of: Ba 55.7, Sr 59.4 and Au 54.3.", "The remaining notes are on the crystal's structure and ground state.", "The magnetic order is undecided, since a rougher run with opposed spins, which are slight within the atomic spheres, ended near or below parallel spins and wasn't followed up. DFT often gives a metal weak moments that the real one lacks, so this one's may not be real."]}, "run_times": {"this_property": ["Our DFT code, r²SCAN single point with Bader charges (7 atoms, 288 k-points, spin-polarised): 7.8 min on 16 vCPUs (AMD EPYC)."]}}